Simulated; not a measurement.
{"formula": "Pb(OH)I", "space_group": "Pnma", "property": "point defect", "of": {"defect": "H vacancy"}, "method": {"name": "r²SCAN supercell at one k-point, searched from several starting structures in PBEsol, corrected for its size, and set against HSE06's band edges", "program": "VASP 6.6.1, with our DFT code for the band edges and the permittivity, and pydefect 0.10.1 for the correction"}, "notes": ["Only the nearest neighbours are listed, so longer bonds may be left out. In such a compound of Pb, HSE06's gap may be too wide as well as too narrow, and the levels' depths err with it. The edges' error also passes into the formation energies of charged states, and of those with a shallow or localised carrier.", "The remaining notes are on the crystal's structure and ground state.", "The gap in r²SCAN is typically 20 to 30% too narrow, by our tests.", "With spin–orbit coupling a gap in r²SCAN is usually too narrow, so it needn't be nearer the real one than the gap without."], "caution": "Some of these results are doubtful; see the notes after them.", "values": {"host_band_gap_eV": 3.68, "stable_charges": [1, -1], "further_charges_may_be_stable": true, "transition_levels": [{"charges": "+1/-1", "above_valence_band_eV": 0.57, "below_conduction_band_eV": 3.11}], "formation_energy_with_fermi_level_at_valence_band_top_eV": {"+1": 1.09, "-1": 2.23}, "formation_energy_with_fermi_level_in_mid_gap_eV": 0.39, "growth_for_these_energies": {"chemical_potentials_from_elements_at_0_K_eV": {"H": -0.71}, "in_equilibrium_with": ["H₂ gas at 1000 K and 1 bar", "solid Pb₃O₂(OH)I (structure by analogy)"]}, "opposite_growth": {"chemical_potentials_from_elements_at_0_K_eV": {"H": -0.57}, "in_equilibrium_with": ["I₂ gas at 1000 K and 1 bar", "solid Pb₃O₂(OH)I (structure by analogy)"], "adds_to_formation_energy_eV": 0.14}}, "structure": {"cell": {"a": 7.915, "b": 4.233, "c": 10.557}, "sites": [["Pb", "4c", 0.1803, 0.25, 0.0794], ["O", "4c", 0.3858, 0.25, 0.4656], ["H", "4c", 0.3146, 0.25, 0.3911], ["I", "4c", 0.4483, 0.25, 0.8189]], "relaxed_in": "r²SCAN", "starting_structure": "a measured one from the Crystallography Open Database"}, "ground_state": {"method": "r²SCAN", "program": "our DFT code", "energy_above_hull_meV_per_atom": 0, "magnetic_order": "none"}, "notes_on_the_results": {"notes": ["Charges from +3 to −3 were calculated, in a supercell of 64 atoms whose images lie 11.6 Å apart. There, at one mean-value k-point, away from Γ, VASP relaxed about 27 defect structures with PBEsol, and then, with r²SCAN, the best at each charge that the defect held. A relaxation stops, often at its first step in the second functional, once it is predicted to gain under 4 meV more in the first or 8 meV in the second, and that gain is counted. One that runs out of steps may have up to 50 meV left. The size correction (after Kumagai and Oba) uses a static permittivity of 16 to 40 by axis.", "Aligned by the mean electrostatic potential, HSE06's valence-band top lies 0.34 eV below r²SCAN's, and its conduction-band bottom 0.11 eV above r²SCAN's, whose gap is 3.23 eV with the supercell's settings. These values leave out spin–orbit coupling, which narrows the ground state's gap by 0.61 eV. Unless it is said below, a deep level stays put while those edges move, so its depth changes by that edge's shift.", "The level (+1/−1) takes more than one electron at once, but there the charge 0 lies 0.01 eV higher with its hole self-trapped (and its self-interaction taken out), so near that a negative U isn't shown.", "At a charge of −1, its nearest O (at first 0.97 Å away) moves about 0.1 Å outwards. At a charge of +1, one I atom nearby moves 1.2 Å towards the site, and then has 1 O at 1.97 Å. At a charge of +3, one I atom nearby moves 2.5 Å, into the empty site, and then has 1 O at 1.91 Å.", "By these energies the crystal can't form from H₂, I₂ and O₂ at 1000 K and 1 bar (−0.71 eV for H, −1.06 eV for I and −1.10 eV for O), so the growth that needs the least of those gases is taken, whether or not it is the best.", "The following capture's numbers are only for information, and aren't settled, since one of its two states is never stable. At a charge of 0 the defect can capture an electron from the conduction-band bottom, which frees 3.12 eV. The atoms then move, by 10.7 amu^½ Å in mass-weighted distance, and give 0.99 eV to phonons, so the emission peaks at 2.13 eV. Of that relaxation, 0.24 eV is the correction for the cell's size, mostly for the ions' polarisation beyond it. The motion and its forces are only those within the cell. By the forces that set off that motion, the phonons' mean energy is 20 meV, and so the Huang–Rhys factor is 50. That makes the band 0.33 eV wide at half its height in the cold, and 0.55 eV at 300 K. The two states' parabolas cross 1.1 eV up, which is the classical barrier to capture without light. Any error in HSE06's gap passes into these energies. This capture is at the level (0/−1), 0.56 eV above the valence-band top and 3.12 eV below the conduction-band bottom. That isn't among the levels above, since the state at a charge of 0 misses being stable by 0.01 eV where it comes nearest. In that state the hole traps itself. It is shared by two I, which close from 4.24 to 3.41 Å and hold 46% and 43% of its orbital. Stiff modes rule the phonons' mean energy, so the Huang–Rhys factor is a lower bound. In our tests in GaN, this method's emission peaks were 0.15 to 0.9 eV too low.", "These further numbers aren't settled. A state at a charge of +2 isn't counted, since this method can't put a further, loosely held hole on the same footing as the trapped first one. If it is counted, then by r²SCAN's own states, at +3, +2, +1, 0 and −1, without the trapped one, the metastable (+3/+2) lies 0.36 eV above the valence-band top.", "At a charge of +3, but for the move of the valence-band top to HSE06's, holes are bound hardly more deeply than in the perfect crystal, if at all, and may lie on the host. So that charge isn't counted. Whether a charge more positive than +1 is stable isn't known, since that turns on an energy that this method can't give.", "These numbers aren't settled, and are only for information. With the Fermi level at the valence-band top, the formation energy came out at 0.57 eV at a charge of +3. Counted from the valence-band top, the runs put the level (+3/+1) at 0.26 eV.", "With the Fermi level at the valence-band top, the formation energy is 1.67 eV at a charge of 0. By these runs that charge is never stable.", "With the Fermi level less than 1.45 eV below the conduction-band bottom its energy is below zero, so it would form until it had pushed the Fermi level back.", "At positive charges the search also started with the atom that has lost its H bonded to a neighbouring one. Where that left a charge with several likely forms, r²SCAN relaxed each, and chose among them. A lower form that none of the starts leads to isn't ruled out."], "on_the_method": {"known_error": "This sort of defect wasn't checked systematically, but donors' levels deeper than 0.1 eV were 0.4 eV from measured ones on average, and anion vacancies' 0.6 eV; formation energies were 0.5 eV off for Schottky and Frenkel pairs, nearly all in halides, and a like calculation of neutral oxygen vacancies was 0.8 eV off."}}, "run_times": {"this_property": ["Our DFT code, r²SCAN single point, 2 runs (16 atoms): 9 s (36 k-points) and 16 s (120 k-points) on 4 vCPUs (AMD EPYC).", "Our DFT code, HSE06 single point with band energies (16 atoms, 20 k-points, bands at 7 k-points): 76 s on 16 vCPUs (Intel Xeon).", "Our DFT code, r²SCAN single point with band energies (16 atoms, 72 k-points, bands at 4 k-points): 9 s on 4 vCPUs (AMD EPYC).", "Our DFT code, r²SCAN DFPT Γ-point phonons, permittivity and Born charges with their ground state (16 atoms, 36 k-points, further k-points of its own for the field's response): 45 s on 16 vCPUs (AMD EPYC).", "Our DFT code, r²SCAN DFPT Γ-point phonons with their ground state (16 atoms, 120 k-points): 45 s on 16 vCPUs (AMD EPYC).", "pydefect, finite-size charge corrections, 42 runs: 2 to 7 s each on 4 vCPUs, summing to 2.2 min.", "Its runs, timed or not, include those on the perfect crystal, and any on an element, but not those behind its hull of competing phases."]}}